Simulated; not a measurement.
{"formula": "CaMo6S8", "space_group": "R-3", "property": "phonon-limited electrical resistivity", "method": {"name": "An attempt at harmonic phonons and their coupling to the electrons by linear response in r²SCAN, without spin–orbit coupling, and then at the Boltzmann equation, whose result our own script scales to the converged plasma energy", "program": "dft"}, "notes": ["The DFT code relaxed the crystal again in r²SCAN, where its volume is the same. Linear response gave its harmonic phonons and their coupling to the electrons, on a mesh that stands for a supercell 11 Å wide. The electrons' smearing of 0.4 eV, with which the phonons were calculated, can hide a weak charge-density wave. For the sums over the Fermi surface, the phonons and their coupling were interpolated onto a much denser mesh."], "caution": "Some of these results are doubtful; see the notes after them.", "structure": {"cell": {"a": 9.242, "c": 11.374}, "sites": [["Ca", "3a", 0, 0, 0], ["Mo", "18f", 0.0158, 0.1728, 0.4024], ["S", "6c", 0, 0, 0.2396], ["S", "18f", 0.0068, 0.3777, 0.251]], "relaxed_in": "r²SCAN", "starting_structure": "a calculated one from the Materials Project"}, "values": {"resistivity_300K_microohm_cm": null}, "ground_state": {"method": "r²SCAN", "program": "dft", "energy_above_hull_meV_per_atom": 0, "magnetic_order": "none"}, "notes_on_the_results": {"notes": ["No value is given. Its electrons' mean free path would be only a few atomic spacings, where the Boltzmann equation fails.", "The run's numbers follow all the same. They may be far off.", "By the Boltzmann equation, phonons give a perfect crystal 777 μΩ cm at 300 K, as the inverse of its mean conductivity. It is 850 in the plane of a and b, and 662 along c.", "Carriers, in r²SCAN: a plasma energy of 1.57 eV, 0.69 states per eV per atom at the Fermi level, and a root mean square speed of 0.16 × 10⁶ m/s. The plasma energy is a root mean square over directions. It is 1.50 in the plane of a and b, and 1.70 along c.", "Scattering: λ = 1.85, and λ_tr = 1.80 with each collision counted by how much it turns the current. Half of λ_tr comes from phonons under 15.3 meV. The lifetime, by Drude's formula, is 2.56 fs.", "In μΩ cm, the resistivity is 1207 λ_tr over the square of the plasma energy in eV, times 0.96 for how fully 300 K excites the phonons, and times 0.92 for the rest: the current favours the states that scatter least, and the bands change within kT of the Fermi level. With only the temperature and the phonons' excitation changed, as in Ziman's formula, it rises by 0.362% per K at 300 K, and falls to 129 μΩ cm at 77 K, where that formula errs high. Half of the resistivity at 77 K comes from phonons under 12.1 meV.", "The mean free path, weighted by the current, is 0.617 nm. That is so short that a real crystal's resistivity would begin to saturate, below this value. A square wire 8 nm wide along c, the best of three directions at right angles, would have 696 μΩ cm, if its walls scatter every electron diffusely. Wires in other directions may differ: in our two tests on cubic metals, they gave up to 7% more in NiAl, and about twice as much in ReO₃.", "By Drude's formula, the resistivity is scaled from the plasma energy on the Fermi surface's mesh to the converged one. The mean free path isn't scaled, and its change with the mesh isn't given. With an eighth of the points on the mesh for the Fermi surface, the resistivity comes out within 1%, and the wire's differs by 1%. The density of states on the mesh for the Fermi surface is 6% above the converged one, so λ is probably about as much too high. The figure that is given for the states at the Fermi level is the converged one, and not the mesh's. The phonons' own mesh wasn't refined. At q = (0, 0, 1.5) and q = (0.5, 0, 0.5) in the reciprocal axes of the cell that is given, where a distortion would double the primitive cell, the phonons are merely interpolated, so an instability there could be missed.", "Its λ is over 1.3, and one so large is often overstated. In our test, three compounds with one got about two to four times the λ that measurements give. The resistivity rises with λ. Spin fluctuations are left out, and if they are strong here they would add to the resistivity.", "The remaining notes are on the crystal's structure and ground state.", "The ground state's Fermi level lies about 0.3 eV below a gap of about 1.3 eV, with 2 holes between them for every 15 atoms."], "on_the_method": {"known_error": "In our tests it gave 0.35 to 1.6 times the measured resistivities of 37 compounds, and typically 0.85 times. Those runs had passed the checks that this one failed."}}, "run_times": {"this_property": ["r²SCAN single point (15 atoms, 32 k-points): 5 s on 4 vCPUs (AMD EPYC).", "r²SCAN single point (15 atoms, 324 k-points): 8 s on 16 vCPUs (AMD EPYC).", "r²SCAN relaxation (15 atoms, 128 k-points, 2 steps): 5 s on 16 vCPUs (AMD EPYC).", "r²SCAN DFPT electron–phonon coupling with its ground state, Boltzmann resistivity and Eliashberg equations (15 atoms, 108 k-points, 4-point q-mesh, 2,048-point fine k- and q-mesh): 51 min on 60 vCPUs (Intel Xeon).", "Together these used 51 vCPU-hours."]}}